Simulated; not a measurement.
{"formula": "V5PdPt4", "space_group": "P4/mmm", "property": "Bader charges", "method": {"name": "r²SCAN, with Bader's analysis of the density", "program": "our DFT code", "known_error": "In our tests on over 100 crystals, our DFT code's and VASP's mean charges of an element differed by 0.01 e in the median, and by about 0.3 e at most, in perchlorates, where our DFT code's match a calculation with all the electrons."}, "notes": ["Sites are numbered by element in the order of the structure's list, and are given only where an element's atoms differ by 0.05 e or more.", "A Bader charge is not an oxidation state: in a salt it's usually smaller, and in an alloy it also counts how the atoms share the space.", "Our own script averages the atoms' charges, and gives any maximum of the density on a bond between two like atoms of a non-metal or metalloid to those atoms.", "Electrons between the atoms, as in an electride, count as an atom's unless the density has a maximum there.", "The values leave out spin–orbit coupling.", "The remaining notes are on the crystal's structure and ground state.", "r²SCAN can give a metal moments that are too large, or that the real one lacks, and can choose the wrong order."], "values": {"mean_charges_e": {"V": 1.08, "Pd": -0.94, "Pt": -1.12}, "charges_of_unlike_sites_e": {"V1": 1.12, "V2": 1.12, "V3": 1.03}, "mean_basin_volumes_Å3": {"V": 10.0, "Pd": 17.6, "Pt": 18.6}}, "structure": {"cell": {"a": 2.706, "c": 19.398}, "sites": [["V", "1a", 0, 0, 0], ["V", "2g", 0, 0, 0.1998], ["V", "2g", 0, 0, 0.3996], ["Pd", "1d", 0.5, 0.5, 0.5], ["Pt", "2h", 0.5, 0.5, 0.0999], ["Pt", "2h", 0.5, 0.5, 0.2999]], "relaxed_in": "r²SCAN", "starting_structure": "a calculated one from the Alexandria database"}, "ground_state": {"method": "r²SCAN", "program": "our DFT code", "energy_above_hull_meV_per_atom": 52, "magnetic_order": "antiferromagnetic"}, "run_times": {"this_property": ["Our DFT code, r²SCAN single point with Bader charges (20 atoms, 324 k-points, spin-polarised): 35 s on 16 vCPUs (AMD EPYC)."]}}